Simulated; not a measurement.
{"formula": "Ba2Cu2VF12", "space_group": "P-1", "property": "magnetic ground state among collinear orders", "method": {"name": "r²SCAN+U (U = 1 eV on V)", "program": "dft", "known_error": "On oxides and halides with a U in our tests, it told rightly whether a magnet has a net moment or is an antiferromagnet in 158 of 184, missed measured ordered moments by 0.3 μB on average, and gave an order to 10 of 11 that really have none. Its competing phases and elements may have used one too. Put on one zero, their energies agreed within 0.13 meV per atom in nine of ten, but about one magnetic run in fifty ended in another state."}, "notes": ["The moments are spins alone, and a site's is that within a sphere whose radius is about 0.4 of its atom's shortest bond.", "A label such as F3 counts that element's sites, in the structure's order."], "caution": "Some of these results are doubtful; see the notes after them.", "structure": {"cell": {"a": 5.306, "b": 7.082, "c": 7.295, "alpha": 65.51, "beta": 69.59, "gamma": 71.58}, "sites": [["Ba", "2i", 0.2242, 0.2902, 0.2869], ["Cu", "2i", 0.4505, 0.7154, 0.3295], ["V", "1a", 0, 0, 0], ["F", "2i", 0.0287, 0.7428, -0.0059], ["F", "2i", 0.0924, 0.8779, 0.2586], ["F", "2i", 0.2308, 0.4498, 0.5655], ["F", "2i", 0.3253, 0.8482, 0.5309], ["F", "2i", 0.3694, 0.9958, 0.8626], ["F", "2i", 0.4635, 0.4149, 0.866]], "relaxed_in": "r²SCAN+U (U = 1 eV on V)", "starting_structure": "a calculated one from the Materials Project"}, "values": {"magnetic_order": "antiferromagnetic", "kind_of_order_is_decided_in_this_method": false, "net_moment_μB_per_formula_unit": 0.0, "site_moments_μB": {"Cu": [0.76, -0.76], "V": [0.79, -0.79], "F3": [0.06, -0.06], "F4": [0.07, -0.07], "F6": [0.06, -0.06]}, "list_of_orders": [{"order": "the ground state's order (spins opposed in none of the Cu–Cu pairs at 3.05 Å, all of the Cu–V pairs at 3.55 Å, all at 3.63 Å and none at 5.53 Å)", "energy_meV_per_magnetic_atom": -12.4}, {"order": "spins opposed in all of the Cu–Cu pairs at 3.05 Å, all of the Cu–V pairs at 3.55 Å, all at 3.63 Å and all at 5.53 Å", "energy_meV_per_magnetic_atom": -12.0}, {"order": "spins opposed in all of the Cu–Cu pairs at 3.05 Å, all of the Cu–V pairs at 3.55 Å, all at 3.63 Å and none at 5.53 Å", "energy_meV_per_magnetic_atom": -12.0}, {"order": "Cu opposed to V (spins opposed in none of the Cu–Cu pairs at 3.05 Å, all of the Cu–V pairs at 3.55 Å, all at 3.63 Å and all at 5.53 Å)", "energy_meV_per_magnetic_atom": -11.9}, {"order": "parallel spins", "energy_meV_per_magnetic_atom": 0}]}, "ground_state": {"method": "r²SCAN+U", "program": "dft", "energy_above_hull_meV_per_atom": 6}, "notes_on_the_results": {"notes": ["By their coarse meshes of k-points, the list's energies can be several meV off.", "The magnetic order is undecided, since the lowest states are too close to rank with confidence. One of them has a net moment of 1.0 μB per formula unit, and the values are for another. Spins are parallel out to 3.06 Å, and opposed in all of the Cu–V pairs at 3.54 Å and in all at 3.63 Å.", "This is the lowest state found from 18 collinear starts. The list's distances and energies, per Cu or V atom, are from rougher runs with fewer k-points, on the structure relaxed from parallel spins. With the two compared states relaxed and with the full k-points, this state lies 12.9 meV per Cu or V atom below parallel spins. The list leaves out further states, from −9.0 up.", "The electrons with a U may settle in several states, and this is the lowest that a search found in this cell.", "The crystal has moments on Cu, which has no U, and in our tests on such compounds the gap in r²SCAN+U was typically a third of HSE06's."]}}